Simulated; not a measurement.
{"material": "I4₁/amd WB(112) on Pm-3m YMg(100)", "family": "joints between two conductors", "design": {"substrate": "YMg", "film": "WB", "fit": 1}, "method": "One abrupt interface between two stoichiometric slabs in vacuum, at 0 K, with the film strained to the substrate. Indices are on the axes of each space group's standard setting. Each crystal was relaxed beforehand in r²SCAN+rVV10 in VASP. The learned potential PET-MAD ranked its faces and endings, and with D3 chose the arrangement, and but for magnetic metals and some other magnets set the film's thinning and inner displacements and each slab's far face, which DFT holds as they are. r²SCAN+rVV10 in our DFT code (PAW, 480 eV, dipole correction) relaxed up to 6 Å on each side of the interface, and the same atoms of each slab alone, for up to three pairs of endings. The values are those of the pair with the highest work of separation less the cost of its two cuts, which is the potential's less what the bare slabs gain in DFT.", "check_against_measurements": {"summary": "The works were compared with published values for 30 pairs. The 6 pairs of solid elements, whose values rest on estimated surface energies, were 0.27 J/m² off (root mean square), but the 24 of a metal on a carbide, nitride or boride, mostly measured as liquid drops and then raised by 28% (the median by which the solid metals' calculated surface energies exceed their liquids' measured surface tensions), were 1.3 J/m² too high on average, and their differences hardly beat predicting none (1.15 against 1.26 J/m²). The work functions of 41 faces, nearly all of elements, were 0.31 eV off, and 0.11 eV too low on average. Works between other compounds, and the distance, are unchecked. About a fifth of the library was added after this comparison: most of its magnets, ordered alloys and semimetals, every crystal of over 24 atoms, and those with Pr, Nd or a noble gas.", "properties": {"work of separation": {"bar": "missed, with an error in a change of 1.18 J/m², against a bar of 0.45 and 1.44 for predicting no change", "least_change_taken_as_resolved": "1.45 J/m²"}, "contact potential": {"bar": "missed, with an error in a change of 0.41 eV, against a bar of 0.30 and 0.82 for predicting no change", "least_change_taken_as_resolved": "0.45 eV"}}}, "warnings": ["Nothing tests how far the two crystals would react in time, or whether this interface could be grown. Other faces, endings or oxygen contents can give very different values."], "substrate": {"formula": "YMg", "space_group": "Pm-3m", "lattice_lengths_A": [3.802, 3.802, 3.802], "face": "(100)", "cells_in_the_ending": 1, "outer_planes_before_relaxing": "Y, Mg at 1.9 Å", "on_the_relaxed_bare_face": "each element's outermost atom lies at a depth of 0.0 Å for Y and 1.8 Å for Mg", "bare_work_function_eV": 3.03}, "film": {"formula": "WB", "space_group": "I4_1/amd", "lattice_lengths_A": [3.123, 3.123, 16.836], "face": "(112)", "cells_in_the_ending": 1, "outer_planes_before_relaxing": "W₂B₂, W₂B₂ at 0.7 Å, W₂B₂ at 2.2 Å, W₂B₂ at 2.9 Å", "on_the_relaxed_bare_face": "each element's outermost atom lies at a depth of 0.0 Å for B and 0.4 Å for W", "note": "The lattice lengths are the unstrained crystal's, and the bare levels the strained film's.", "bare_work_function_eV": 4.85}, "fit": "2 cells of WB(112) on 5 of YMg(100), with [1-10] along [012], in 72.3 Å² and 136 atoms; the film is strained by −2.3% and −3.8% in the plane and +1.8% along its normal", "values": {"work_of_separation_J_per_m2": 3.16, "shortest_distance_across_A": 2.44, "contact_potential_eV": 1.83}, "standard_errors": {}, "definitions": {"work_of_separation_J_per_m2": "The energy to part the interface into two relaxed slabs, with the film still strained.", "shortest_distance_across_A": "The shortest distance between an atom of the substrate and one of the film.", "contact_potential_eV": "The film's work function less the substrate's, on the bare faces that join."}, "search": ["the learned potential PET-MAD, with D3's dispersion, relaxed 32 placings of 2 pairs of endings, and has a work of separation of 3.42 J/m² for this one", "YMg ends, before relaxing and in one cell of its face, in Y, Mg at 1.9 Å", "WB ends, before relaxing and in one cell of its face, in W₂B₂, W₂B₂ at 0.7 Å, W₂B₂ at 2.2 Å, W₂B₂ at 2.9 Å"], "other_endings": ["in the same DFT with YMg ending in Mg, Y at 1.9 Å, which ranks 0.92 J/m² behind: contact potential +1.26 eV and work of separation 2.23 J/m², with a bare work function of 3.59 eV for YMg and B–Mg nearest across (its joined cell's furthest atom, of B, moved 1.27 Å; less sure, for a rearranged joined cell)"], "bonding": "shortest distance across 2.44 Å (B–Y, the film's atom first); contacts within 1.17 times their covalent radii and 0.7 Å of both atoms' shortest: B–Y 16.6 per nm² at 2.44–3.18 Å, W–Y 9.7 per nm² at 2.82–3.36 Å", "structure": {"cell_A": [[3.802, 7.605, 0.0], [-7.605, 3.802, 0.0], [0.0, 0.0, 40.32]], "symbols": "Mg Y Mg Y Mg Y Mg Y Mg Y Mg Y Mg Y Mg Y Mg Y Mg Y Mg Y Mg Y Mg Y Mg Y Mg Y Mg Y Mg Y Mg Y Mg Y Mg Y B B W W W W B B B B W W W W B B B B W W W W B B B B W W W W B B B B W W W W B B B B W W W W B B B B W W W W B B B B W W W W B B B B W W W W B B B B W W W W B B B B W W W W B B B B W W W W B B", "substrate_atoms": 40, "positions_from_the_learned_potential_A": [[-1.9, 5.7, 6.58], [-3.8, 3.8, 8.53], [-1.9, 5.7, 10.44], [-3.8, 3.8, 12.31], [-1.9, 5.7, 14.21], [-3.8, 3.82, 16.1], [-1.82, 5.71, 18.01], [-3.83, 3.9, 19.88], [-1.9, 9.51, 6.58], [-3.8, 7.6, 8.53], [-1.9, 9.51, 10.44], [-3.8, 7.6, 12.31], [-1.9, 9.51, 14.21], [-3.8, 7.58, 16.1], [-1.92, 9.5, 17.93], [-3.8, 7.47, 20.07], [-5.7, 5.7, 6.58], [3.8, 7.6, 8.53], [-5.7, 5.7, 10.44], [0.0, 0.0, 12.31], [-5.7, 5.7, 14.21], [3.78, 7.59, 16.07], [-5.79, 5.71, 17.92], [3.68, 7.47, 19.83], [1.9, 5.7, 6.58], [-0.0, 3.8, 8.53], [1.9, 5.7, 10.44], [0.0, 3.8, 12.31], [1.9, 5.7, 14.21], [-0.01, 3.82, 16.07], [1.87, 5.63, 17.96], [0.1, 3.83, 20.03], [-1.9, 1.9, 6.58], [-0.0, 7.6, 8.53], [-1.9, 1.9, 10.44], [0.0, 7.6, 12.31], [-1.9, 1.9, 14.21], [0.03, 7.62, 16.1], [-1.84, 1.98, 17.97], [0.02, 7.71, 19.92], [-3.9, 10.72, 33.74], [-0.59, 7.84, 33.74], [-2.93, 1.89, 33.39], [-6.25, 4.75, 33.39], [-1.86, 9.72, 33.07], [1.44, 6.8, 33.07], [-0.9, 0.8, 33.54], [-4.16, 3.77, 33.54], [0.32, 1.48, 31.51], [-3.98, 2.4, 31.51], [-2.43, 4.0, 31.35], [-3.84, 10.69, 31.35], [-5.21, 4.24, 30.93], [-1.89, 1.37, 30.93], [1.56, 6.77, 30.79], [-1.76, 9.64, 30.79], [2.69, 7.41, 29.38], [-1.59, 8.35, 29.38], [-3.85, 2.35, 29.21], [0.43, 1.41, 29.21], [-2.83, 10.17, 28.76], [0.49, 7.32, 28.76], [-1.76, 1.31, 28.59], [-5.09, 4.17, 28.59], [-0.65, 1.95, 27.23], [-4.93, 2.9, 27.22], [-3.38, 4.5, 27.04], [2.8, 7.35, 27.05], [-6.17, 4.72, 26.61], [-2.85, 1.85, 26.61], [0.61, 7.26, 26.43], [-2.73, 10.12, 26.43], [1.74, 7.89, 25.04], [-2.56, 8.83, 25.02], [-4.82, 2.83, 24.9], [-0.52, 1.89, 24.9], [-3.78, 10.66, 24.44], [-0.47, 7.78, 24.48], [-2.7, 1.79, 24.3], [-6.04, 4.67, 24.3], [-1.54, 2.34, 21.81], [-5.81, 3.31, 22.25], [-4.33, 4.96, 22.76], [1.86, 7.88, 22.74], [0.52, 1.4, 22.38], [-3.76, 2.29, 22.43], [-0.41, 7.73, 22.26], [-3.71, 10.62, 22.18], [-5.8, 6.92, 33.74], [-2.49, 4.04, 33.74], [-1.03, 5.69, 33.39], [-4.35, 8.56, 33.39], [-3.76, 5.91, 33.07], [-0.47, 3.0, 33.07], [1.01, 4.61, 33.54], [-2.26, 7.58, 33.54], [2.22, 5.29, 31.51], [-2.07, 6.2, 31.51], [-0.53, 7.8, 31.35], [-5.74, 6.89, 31.35], [-3.31, 8.04, 30.93], [0.01, 5.17, 30.93], [-0.34, 2.97, 30.79], [-3.66, 5.84, 30.79], [0.79, 3.61, 29.38], [-3.5, 4.55, 29.38], [-1.95, 6.15, 29.21], [2.34, 5.21, 29.21], [-4.73, 6.37, 28.76], [-1.41, 3.51, 28.76], [0.14, 5.11, 28.59], [-3.19, 7.97, 28.59], [1.25, 5.75, 27.23], [-3.03, 6.7, 27.22], [-1.49, 8.3, 27.05], [0.9, 3.56, 27.05], [-4.27, 8.51, 26.58], [-0.94, 5.66, 26.61], [-1.3, 3.46, 26.42], [-4.62, 6.32, 26.42], [-0.19, 4.09, 25.06], [-4.46, 5.03, 25.04], [-2.92, 6.64, 24.86], [1.37, 5.7, 24.88], [-5.68, 6.86, 24.44], [-2.38, 3.97, 24.45], [-0.86, 5.6, 24.27], [-4.14, 8.45, 24.21], [0.34, 6.21, 22.37], [-4.0, 7.16, 22.69], [-2.41, 8.76, 22.72], [-0.07, 4.01, 22.85], [2.36, 5.21, 22.33], [-1.9, 6.08, 22.29], [-2.25, 3.9, 22.03], [-5.64, 6.86, 22.0]], "relaxed_positions_A": [[-1.9, 5.7, 6.58], [-3.8, 3.8, 8.53], [-1.9, 5.7, 10.44], [-3.8, 3.8, 12.31], [-1.9, 5.7, 14.21], [-3.82, 3.82, 16.09], [-1.8, 5.68, 17.91], [-3.85, 3.93, 19.82], [-1.9, 9.51, 6.58], [-3.8, 7.6, 8.53], [-1.9, 9.51, 10.44], [-3.8, 7.6, 12.31], [-1.9, 9.51, 14.21], [-3.79, 7.56, 16.12], [-1.95, 9.52, 17.84], [-3.67, 7.42, 20.01], [-5.7, 5.7, 6.58], [3.8, 7.6, 8.53], [-5.7, 5.7, 10.44], [0.0, 0.0, 12.31], [-5.7, 5.7, 14.21], [3.77, 7.61, 16.04], [-5.82, 5.72, 17.9], [3.65, 7.42, 19.77], [1.9, 5.7, 6.58], [-0.0, 3.8, 8.53], [1.9, 5.7, 10.44], [0.0, 3.8, 12.31], [1.9, 5.7, 14.21], [-0.0, 3.82, 16.01], [1.89, 5.63, 17.86], [0.14, 3.92, 19.96], [-1.9, 1.9, 6.58], [-0.0, 7.6, 8.53], [-1.9, 1.9, 10.44], [0.0, 7.6, 12.31], [-1.9, 1.9, 14.21], [0.04, 7.63, 16.08], [-1.82, 2.01, 17.89], [-0.04, 7.8, 19.77], [-3.63, 10.67, 33.72], [-0.31, 7.8, 33.72], [-2.65, 1.84, 33.37], [-5.97, 4.71, 33.37], [-1.58, 9.67, 33.05], [1.71, 6.76, 33.05], [-0.62, 0.76, 33.52], [-3.89, 3.73, 33.53], [0.6, 1.44, 31.49], [-3.7, 2.35, 31.49], [-2.16, 3.95, 31.33], [-3.56, 10.65, 31.33], [-4.94, 4.19, 30.91], [-1.62, 1.32, 30.91], [1.83, 6.73, 30.77], [-1.49, 9.59, 30.77], [2.97, 7.37, 29.36], [-1.32, 8.31, 29.36], [-3.57, 2.3, 29.19], [0.71, 1.37, 29.19], [-2.56, 10.12, 28.74], [0.77, 7.27, 28.75], [-1.49, 1.26, 28.57], [-4.81, 4.12, 28.57], [-0.37, 1.91, 27.21], [-4.65, 2.85, 27.21], [-3.1, 4.45, 27.03], [3.08, 7.31, 27.03], [-5.88, 4.67, 26.56], [-2.56, 1.8, 26.56], [0.9, 7.2, 26.39], [-2.43, 10.06, 26.38], [2.02, 7.84, 24.97], [-2.26, 8.79, 24.96], [-4.52, 2.79, 24.86], [-0.24, 1.84, 24.86], [-3.5, 10.62, 24.41], [-0.2, 7.73, 24.44], [-2.44, 1.75, 24.26], [-5.76, 4.61, 24.25], [-1.22, 2.28, 21.83], [-5.52, 3.28, 22.0], [-4.06, 4.91, 22.71], [2.12, 7.81, 22.69], [0.79, 1.34, 22.31], [-3.46, 2.26, 22.36], [-0.1, 7.68, 22.21], [-3.42, 10.56, 22.14], [-5.53, 6.87, 33.72], [-2.22, 3.99, 33.72], [-0.75, 5.65, 33.37], [-4.07, 8.51, 33.37], [-3.48, 5.87, 33.05], [-0.19, 2.95, 33.05], [1.28, 4.56, 33.52], [-1.99, 7.53, 33.53], [2.5, 5.24, 31.49], [-1.8, 6.16, 31.49], [-0.26, 7.76, 31.33], [-5.46, 6.85, 31.33], [-3.03, 7.99, 30.91], [0.28, 5.12, 30.91], [-0.07, 2.93, 30.77], [-3.39, 5.79, 30.77], [1.06, 3.56, 29.36], [-3.22, 4.51, 29.36], [-1.67, 6.11, 29.19], [2.61, 5.17, 29.19], [-4.46, 6.32, 28.74], [-1.13, 3.47, 28.75], [0.41, 5.07, 28.57], [-2.91, 7.92, 28.57], [1.53, 5.71, 27.21], [-2.75, 6.66, 27.21], [-1.21, 8.26, 27.03], [1.18, 3.51, 27.02], [-3.98, 8.47, 26.54], [-0.66, 5.6, 26.56], [-1.01, 3.41, 26.38], [-4.33, 6.26, 26.38], [0.11, 4.04, 24.99], [-4.17, 4.97, 24.98], [-2.62, 6.59, 24.82], [1.66, 5.64, 24.85], [-5.39, 6.82, 24.41], [-2.1, 3.93, 24.42], [-0.56, 5.56, 24.24], [-3.85, 8.4, 24.18], [0.66, 6.12, 21.88], [-3.7, 7.12, 22.66], [-2.12, 8.76, 22.64], [0.2, 3.99, 22.78], [2.61, 5.18, 22.32], [-1.6, 6.06, 22.28], [-1.99, 3.87, 21.98], [-5.35, 6.81, 22.01]], "largest_force_eV_per_A": 0.079}, "run_times": ["structure search with the learned potential PET-MAD and D3 (136 atoms): 280 s on 16 vCPUs (AMD EPYC).", "r²SCAN+rVV10 relaxation of a slab in our DFT code, 5 runs (40 to 136 atoms): 23 to 821 s each on 16 vCPUs (AMD EPYC, Intel Xeon).", "r²SCAN+rVV10 single point of a slab in our DFT code, 5 runs (40 to 136 atoms): 17 to 302 s each on 16 vCPUs (AMD EPYC, Intel Xeon)."]}